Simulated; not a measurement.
{"formula": "TaFeRuGa", "space_group": "F-43m", "property": "relaxed structure and formation energy", "method": {"name": "r²SCAN", "program": "dft", "known_error": "On alloys and other crystals with few anions or none in our tests, it missed measured formation enthalpies by 0.05 eV per atom and volumes by 1.5% on average. Its competing phases and elements may have used one too. Put on one zero, their energies agreed within 0.13 meV per atom in nine of ten, but about one magnetic run in fifty ended in another state."}, "notes": ["A learned potential took the relaxation's first steps, and DFT finished it. No distortion of lower symmetry was looked for, except any that an order of spins or orbitals brings, so the crystal may be unstable against one.", "The values with spin–orbit coupling rest on a further run, with no atom moved. All the others leave it out.", "The hull is built from a list of measured and predicted phases of these elements, in the same method. Most of those were relaxed by a learned potential and then loosely by DFT, which in a few left the potential's cell as it was.", "In our tests the cohesive energies of 22 transition metals missed by 0.4 eV per atom on average, and a compound carries its elements' errors in proportion.", "Our list of phases has no other structure of this formula, so none was compared.", "r²SCAN puts the magnetic metals Cr, Fe and Co too low in energy beside many of their compounds, so one that has been made can seem unstable, most of all where that element is among its competing phases. In our tests, the formation energies of CoSb, Co₂P, Zr₂Co, HfCo₂, FeGe, FeSi and Cr₃Si lay about 0.1 to 0.2 eV per atom above measured ones, but those of Pt's alloys with Cr or Fe (CrPt₃, FePt, FePt₃ and Fe₃Pt) lay about as far below.", "In an intermetallic compound, boride, carbide or silicide of a transition metal, the gap in r²SCAN can be too wide as well as too narrow."], "caution": "Some of these results are doubtful; see the notes after them.", "structure": {"cell": {"a": 6.025}, "sites": [["Ta", "4a", 0, 0, 0], ["Fe", "4c", 0.25, 0.25, 0.25], ["Ru", "4d", 0.75, 0.75, 0.75], ["Ga", "4b", 0.5, 0.5, 0.5]], "relaxed_in": "r²SCAN", "before_relaxation": {"source": "a calculated one from the Open Quantum Materials Database", "space_group": "F-43m", "cell": {"a": 6.068}, "sites": [["Ta", "4a", 0, 0, 0], ["Fe", "4c", 0.25, 0.25, 0.25], ["Ru", "4d", 0.75, 0.75, 0.75], ["Ga", "4b", 0.5, 0.5, 0.5]]}}, "values": {"formation_energy_eV_per_atom": -0.365, "energy_above_hull_meV_per_atom": 66, "cohesive_energy_eV_per_atom": 5.8, "band_gap_eV": 0.28, "gap_is_direct": false, "least_direct_gap_eV": 0.34, "density_g_per_cm3": 12.38, "volume_Å3_per_atom": 13.67, "magnetic_order": "none", "formation_energy_with_spin_orbit_eV_per_atom": -0.368, "band_gap_with_spin_orbit_eV": 0.23, "least_direct_gap_with_spin_orbit_eV": 0.29, "dimensions_of_bonding": 3, "is_polar": false, "nearest_neighbours_Å": {"Ru–Ga": 2.61, "Ta–Fe": 2.61}, "neighbours": {"Ta": "4 Fe at 2.61 Å, 4 Ru at 2.61 Å and 6 Ga at 3.01 Å", "Fe": "4 Ta at 2.61 Å, 4 Ga at 2.61 Å and 6 Ru at 3.01 Å", "Ru": "4 Ga at 2.61 Å, 4 Ta at 2.61 Å and 6 Fe at 3.01 Å", "Ga": "4 Ru at 2.61 Å, 4 Fe at 2.61 Å and 6 Ta at 3.01 Å"}, "lowest_mixture_of_other_formulas": [{"formula": "Ru2TaGa", "space_group": "Fm-3m", "share_of_atoms": 0.5, "formation_energy_eV_per_atom": -0.656, "structure_is_from": "the Materials Project"}, {"formula": "Fe3Ga", "space_group": "Pm-3m", "share_of_atoms": 0.208, "formation_energy_eV_per_atom": -0.126, "structure_is_from": "the Materials Project"}, {"formula": "Ta2Fe3Ga", "space_group": "P6_3/mmc", "share_of_atoms": 0.188, "formation_energy_eV_per_atom": -0.21, "structure_is_from": "Alexandria"}, {"formula": "Ta3Ga2", "space_group": "P4/mbm", "share_of_atoms": 0.104, "formation_energy_eV_per_atom": -0.364, "structure_is_from": "the Materials Project"}], "energy_above_that_mixture_meV_per_atom": 66}, "notes_on_the_results": {"notes": ["With a gap as narrow as this crystal's, r²SCAN can put the wrong valley lowest, as it does in Ge.", "The formation energy is relative to bcc Ta, ferromagnetic bcc Fe, hcp Ru and α-Ga.", "No lower state came from starting with parallel or opposed spins.", "The band gap is indirect, from Γ to X. The least direct gap lies at Γ.", "Spin–orbit coupling changes the gap little, and narrows the direct gaps little on average, so the bands are taken not to be inverted by it."]}, "run_times": {"relaxation_and_ground_state": ["The learned potential PET-OMat, first guess at the structure, which DFT may not use (4 atoms): 11 s on 4 vCPUs (AMD EPYC).", "r²SCAN single point, 9 runs: from 4 s (4 atoms, 9×9×9 k-mesh) to 33 s (8 atoms, 392 k-points, spin-polarised) on 4 vCPUs (AMD EPYC), summing to 98 s.", "r²SCAN relaxation, 3 runs (4 atoms): from 5 s (7×7×7 k-mesh, 4 steps) to 19 s (9×9×9 k-mesh, spin-polarised, 5 steps) on 4 vCPUs (AMD EPYC), summing to 42 s.", "r²SCAN relaxation (8 atoms, 338 k-points, spin-polarised, 6 steps): 19 s on 16 vCPUs (AMD EPYC).", "r²SCAN single point (4 atoms, 8×8×8 k-mesh, spin-polarised, light settings): 10 s on 4 vCPUs (AMD EPYC).", "r²SCAN single point with band energies, 3 runs (4 atoms, 432 k-points): from 5 s (bands at 2 k-points) to 8 s (bands at 84 k-points) on 4 vCPUs (AMD EPYC), summing to 20 s.", "r²SCAN+SOC single point with band energies, 2 runs (4 atoms, 6×6×6 k-mesh): 11 s (bands at 9 k-points) and 11 s (with a search for the band edges over many further k-points) on 4 vCPUs (AMD EPYC).", "Together these used 19 vCPU-minutes."]}}